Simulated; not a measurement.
{"series": "Ions by the loss of H from SiHFₙCl, in the gas", "what_changes": "the number of F ligands, n", "about": "These values are gathered from the members' own records, and the series may have further members that aren't given here. A pair of members is compared in the methods that have both. The methods disagree on it if two put it in opposite orders, each by more than any stated margin, and it's otherwise too close to tell if one is within that margin. Signs are counted likewise. A percentage is null where the mean size is within the margin. Agreement between methods doesn't show that they're right.", "quantities": [{"quantity": "the threshold at 0 K of dissociative attachment, with the electron on what is lost, in eV", "methods_and_checks": ["A threshold is the least energy that an electron has to bring for the parts at rest, with no barrier or resonance calculated, and a negative one means that the step gives out energy. Single points in PySCF, in a triple-zeta basis with diffuse functions (quadruple zeta for CCSD(T)), on ωB97X-D3(BJ) structures, with a shared spin–orbit shift and, unless the value is vertical, zero-point energy. A member may never have been made. Each ion has the lowest form that any start reached. Other isomers weren't searched for, and may lie lower. Thresholds of attachment aren't checked against measurements."], "members": [{"member": "e⁻ + SiHCl → SiCl + H⁻", "ωB97M-V": 2.38, "PBE0-D3(BJ)": 2.36, "r²SCAN-D4": 2.28, "B2GP-PLYP-D3(BJ)": 2.5, "CCSD(T)": 2.38}, {"member": "e⁻ + SiHFCl → SiFCl + H⁻", "ωB97M-V": 0.94, "PBE0-D3(BJ)": 1.37, "r²SCAN-D4": 1.43, "B2GP-PLYP-D3(BJ)": 1.37, "CCSD(T)": 1.14}, {"member": "e⁻ + SiHF2Cl → SiF2Cl + H⁻", "ωB97M-V": 3.39, "PBE0-D3(BJ)": 3.33, "r²SCAN-D4": 3.24, "B2GP-PLYP-D3(BJ)": 3.54, "CCSD(T)": 3.45}], "agreement": {"margin": 0.05, "all methods": {"on_each_member's_sign": {"agree": 3, "disagree": 0}, "on_each_pair's_order": {"agree": 3, "disagree": 0}}, "PBE0-D3(BJ) against ωB97M-V": {"on_each_member's_sign": {"agree": 3, "disagree": 0}, "on_each_pair's_order": {"agree": 3, "disagree": 0}, "mean_difference": 0.117, "mean_absolute_difference_as_percent_of_the_mean_size": 7.6, "mean_absolute_difference_in_changes_between_members_as_percent_of_their_mean_size": 20.0}, "r²SCAN-D4 against ωB97M-V": {"on_each_member's_sign": {"agree": 3, "disagree": 0}, "on_each_pair's_order": {"agree": 3, "disagree": 0}, "mean_difference": 0.08, "mean_absolute_difference_as_percent_of_the_mean_size": 11.0, "mean_absolute_difference_in_changes_between_members_as_percent_of_their_mean_size": 26.1}, "B2GP-PLYP-D3(BJ) against ωB97M-V": {"on_each_member's_sign": {"agree": 3, "disagree": 0}, "on_each_pair's_order": {"agree": 3, "disagree": 0}, "mean_difference": 0.233, "mean_absolute_difference_as_percent_of_the_mean_size": 10.4, "mean_absolute_difference_in_changes_between_members_as_percent_of_their_mean_size": 12.7}, "CCSD(T) against ωB97M-V": {"on_each_member's_sign": {"agree": 3, "disagree": 0}, "on_each_pair's_order": {"agree": 3, "disagree": 0}, "mean_difference": 0.0867, "mean_absolute_difference_as_percent_of_the_mean_size": 3.9, "mean_absolute_difference_in_changes_between_members_as_percent_of_their_mean_size": 8.2}}}, {"quantity": "the threshold at 0 K of dissociative ionisation, in eV", "methods_and_checks": ["A threshold is the least energy that an electron has to bring for the parts at rest, with no barrier or resonance calculated, and a negative one means that the step gives out energy. Single points in PySCF, in a triple-zeta basis with diffuse functions (quadruple zeta for CCSD(T)), on ωB97X-D3(BJ) structures, with a shared spin–orbit shift and, unless the value is vertical, zero-point energy. A member may never have been made. Each ion has the lowest form that any start reached. Other isomers weren't searched for, and may lie lower. The check that follows covers only the members that are marked as within it. On 16 measured thresholds of dissociative ionisation (of halomethanes, three hydrides and three carbonyls), ωB97M-V is off by a mean of 0.25 eV (2.1%), which passes the limit of 3% that was set beforehand, as do its trends."], "members": [{"member": "e⁻ + SiHCl → SiCl⁺ + H + 2 e⁻", "ωB97M-V": 10.26, "PBE0-D3(BJ)": 10.39, "r²SCAN-D4": 10.44, "B2GP-PLYP-D3(BJ)": 10.28, "CCSD(T)": 10.4}, {"member": "e⁻ + SiHFCl → SiFCl⁺ + H + 2 e⁻", "ωB97M-V": 11.83, "PBE0-D3(BJ)": 11.91, "r²SCAN-D4": 11.92, "B2GP-PLYP-D3(BJ)": 11.87, "CCSD(T)": 11.98}, {"member": "e⁻ + SiHF2Cl → SiF2Cl⁺ + H + 2 e⁻", "ωB97M-V": 12.6, "PBE0-D3(BJ)": 12.59, "r²SCAN-D4": 12.6, "B2GP-PLYP-D3(BJ)": 12.59, "CCSD(T)": 12.69}], "agreement": {"margin": 0.05, "all methods": {"on_each_member's_sign": {"agree": 3, "disagree": 0}, "on_each_pair's_order": {"agree": 3, "disagree": 0}}, "PBE0-D3(BJ) against ωB97M-V": {"on_each_member's_sign": {"agree": 3, "disagree": 0}, "on_each_pair's_order": {"agree": 3, "disagree": 0}, "mean_difference": 0.0667, "mean_absolute_difference_as_percent_of_the_mean_size": 0.6, "mean_absolute_difference_in_changes_between_members_as_percent_of_their_mean_size": 6.0}, "r²SCAN-D4 against ωB97M-V": {"on_each_member's_sign": {"agree": 3, "disagree": 0}, "on_each_pair's_order": {"agree": 3, "disagree": 0}, "mean_difference": 0.09, "mean_absolute_difference_as_percent_of_the_mean_size": 0.8, "mean_absolute_difference_in_changes_between_members_as_percent_of_their_mean_size": 7.7}, "B2GP-PLYP-D3(BJ) against ωB97M-V": {"on_each_member's_sign": {"agree": 3, "disagree": 0}, "on_each_pair's_order": {"agree": 3, "disagree": 0}, "mean_difference": 0.0167, "mean_absolute_difference_as_percent_of_the_mean_size": 0.2, "mean_absolute_difference_in_changes_between_members_as_percent_of_their_mean_size": 2.1}, "CCSD(T) against ωB97M-V": {"on_each_member's_sign": {"agree": 3, "disagree": 0}, "on_each_pair's_order": {"agree": 3, "disagree": 0}, "mean_difference": 0.127, "mean_absolute_difference_as_percent_of_the_mean_size": 1.1, "mean_absolute_difference_in_changes_between_members_as_percent_of_their_mean_size": 2.6}}}, {"quantity": "the threshold at 0 K of dissociative attachment, with the electron on what remains, in eV", "methods_and_checks": ["A threshold is the least energy that an electron has to bring for the parts at rest, with no barrier or resonance calculated, and a negative one means that the step gives out energy. Single points in PySCF, in a triple-zeta basis with diffuse functions (quadruple zeta for CCSD(T)), on ωB97X-D3(BJ) structures, with a shared spin–orbit shift and, unless the value is vertical, zero-point energy. A member may never have been made. Each ion has the lowest form that any start reached. Other isomers weren't searched for, and may lie lower. Thresholds of attachment aren't checked against measurements."], "members": [{"member": "e⁻ + SiHCl → SiCl⁻ + H", "ωB97M-V": 2.03, "PBE0-D3(BJ)": 1.64, "r²SCAN-D4": 1.59, "B2GP-PLYP-D3(BJ)": 1.84, "CCSD(T)": 1.88}, {"member": "e⁻ + SiHFCl → SiFCl⁻ + H", "ωB97M-V": 1.04, "PBE0-D3(BJ)": 1.05, "r²SCAN-D4": 1.17, "B2GP-PLYP-D3(BJ)": 1.13, "CCSD(T)": 1.13}, {"member": "e⁻ + SiHF2Cl → SiF2Cl⁻ + H", "ωB97M-V": 1.39, "PBE0-D3(BJ)": 1.4, "r²SCAN-D4": 1.51, "B2GP-PLYP-D3(BJ)": 1.49, "CCSD(T)": 1.54}], "agreement": {"margin": 0.05, "all methods": {"on_each_member's_sign": {"agree": 3, "disagree": 0}, "on_each_pair's_order": {"agree": 3, "disagree": 0}}, "PBE0-D3(BJ) against ωB97M-V": {"on_each_member's_sign": {"agree": 3, "disagree": 0}, "on_each_pair's_order": {"agree": 3, "disagree": 0}, "mean_difference": -0.123, "mean_absolute_difference_as_percent_of_the_mean_size": 9.2, "mean_absolute_difference_in_changes_between_members_as_percent_of_their_mean_size": 40.4}, "r²SCAN-D4 against ωB97M-V": {"on_each_member's_sign": {"agree": 3, "disagree": 0}, "on_each_pair's_order": {"agree": 3, "disagree": 0}, "mean_difference": -0.0633, "mean_absolute_difference_as_percent_of_the_mean_size": 15.5, "mean_absolute_difference_in_changes_between_members_as_percent_of_their_mean_size": 57.6}, "B2GP-PLYP-D3(BJ) against ωB97M-V": {"on_each_member's_sign": {"agree": 3, "disagree": 0}, "on_each_pair's_order": {"agree": 3, "disagree": 0}, "mean_difference": 0.0, "mean_absolute_difference_as_percent_of_the_mean_size": 8.5, "mean_absolute_difference_in_changes_between_members_as_percent_of_their_mean_size": 29.3}, "CCSD(T) against ωB97M-V": {"on_each_member's_sign": {"agree": 3, "disagree": 0}, "on_each_pair's_order": {"agree": 3, "disagree": 0}, "mean_difference": 0.03, "mean_absolute_difference_as_percent_of_the_mean_size": 8.7, "mean_absolute_difference_in_changes_between_members_as_percent_of_their_mean_size": 30.3}}}]}